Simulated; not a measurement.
{"formula": "Ni3Al2", "space_group": "P6_3/mmc", "property": "relaxed structure and formation energy", "method": {"name": "r²SCAN", "program": "dft", "known_error": "On alloys and other crystals with few anions or none in our tests, it missed measured formation enthalpies by 0.05 eV per atom and volumes by 1.5% on average. Its competing phases and elements may have used any of our builds. Put on one zero, their energies agreed within 0.13 meV per atom in nine of ten, but about one magnetic run in fifty ended in another state."}, "notes": ["A learned potential took the relaxation's first steps, and DFT finished it. No distortion of lower symmetry was looked for, except any that an order of spins or orbitals brings, so the crystal may be unstable against one.", "The hull is built from a list of measured and predicted phases of these elements, in the same method. Most of those were relaxed by a learned potential and then loosely by DFT, which in a few left the potential's cell as it was.", "In our tests the cohesive energies of 22 transition metals missed by 0.4 eV per atom on average, and a compound carries its elements' errors in proportion.", "The states at the Fermi level are averaged over about 0.1 eV.", "A label such as Al1 counts that element's sites, in the structure's order.", "The formation energy is relative to ferromagnetic fcc Ni and fcc Al."], "structure": {"cell": {"a": 4.92, "c": 12.012}, "sites": [["Ni", "12k", 0.1658, 0.3316, 0.0868], ["Al", "2b", 0, 0, 0.25], ["Al", "2c", "1/3", "2/3", 0.25], ["Al", "4f", "1/3", "2/3", 0.5866]], "relaxed_in": "r²SCAN", "before_relaxation": {"source": "a guess, made by putting other elements into a known structure and scaling its cell", "space_group": "P6_3/mmc", "cell": {"a": 5.093, "c": 12.555}, "sites": [["Ni", "12k", 0.1658, 0.3316, 0.0906], ["Al", "2b", 0, 0, 0.25], ["Al", "2c", "1/3", "2/3", 0.25], ["Al", "4f", "1/3", "2/3", 0.5824]]}}, "values": {"formation_energy_eV_per_atom": -0.491, "energy_above_hull_meV_per_atom": 91, "cohesive_energy_eV_per_atom": 4.72, "band_gap_eV": 0.0, "states_at_fermi_level_per_eV_per_atom": 0.23, "unenhanced_sommerfeld_coefficient_mJ_per_K2_per_mol_of_atoms": 0.54, "density_g_per_cm3": 6.07, "volume_Å3_per_atom": 12.59, "magnetic_order": "none", "dimensions_of_bonding": 3, "is_polar": false, "nearest_neighbours_Å": {"Ni–Al": 2.42}, "neighbours": {"Ni": "5 Al at 2.42 to 2.53 Å and 6 Ni (2 at 2.45, 2 at 2.47 and 2 at 2.52 Å)", "Al1": "6 Ni at 2.42 Å and 3 Al at 2.84 Å", "Al2": "6 Ni at 2.43 Å and 3 Al at 2.84 Å", "Al3": "9 Ni (6 at 2.46 and 3 at 2.53 Å)"}, "lowest_mixture_of_other_formulas": [{"formula": "Ni5Al3", "space_group": "Cmmm", "share_of_atoms": 0.8, "formation_energy_eV_per_atom": -0.559, "structure_is_from": "the Materials Project"}, {"formula": "NiAl", "space_group": "Pm-3m", "share_of_atoms": 0.2, "formation_energy_eV_per_atom": -0.676, "structure_is_from": "the Materials Project"}], "energy_above_that_mixture_meV_per_atom": 91}, "notes_on_the_results": {"notes": ["Another structure of this formula, one from the Materials Project in space group P4/mmm, lies 31 meV per atom below the crystal. That structure has a formation energy of −0.522 eV per atom and 11.5 Å³ per atom, and is listed with 10 atoms in its primitive cell. On its own mesh of k-points, that structure's gap is zero in r²SCAN.", "No lower state came from starting with parallel spins.", "It has no gap, as the valence and conduction bands overlap, by at least 0.48 eV."]}, "run_times": {"relaxation_and_ground_state": ["The learned potential PET-OMat, first guess at the structure, which DFT may not use (20 atoms): 7 s on 4 vCPUs (Intel Xeon).", "r²SCAN single point, 5 runs (20 atoms): from 10 s (147 k-points, light settings) to 26 s (400 k-points) on 4 vCPUs, summing to 88 s.", "r²SCAN relaxation (20 atoms, 256 k-points, 6 steps): 10 s on 16 vCPUs (AMD EPYC).", "r²SCAN single point with band energies, 3 runs (20 atoms, 256 k-points): from 13 s (bands at 104 k-points) to 17 s (bands at 261 k-points) on 16 vCPUs, summing to 46 s.", "r²SCAN single point with band energies (20 atoms, 256 k-points, bands at 15 k-points): 15 s on 4 vCPUs (AMD EPYC).", "Together these used 22 vCPU-minutes."]}}